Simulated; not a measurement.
{"material": "TiPd3", "space_group": "Pm-3m (221)", "method": "Plane-wave PAW DFT in our DFT code, on a perfect, fully ordered crystal, which may really be disordered, or stable only at another pressure or temperature. The main method, r²SCAN, relaxed it at 0 K within its space group, and searched its primitive cell for a lower electronic or magnetic state. Its Fermi surface is in r²SCAN, PBEsol, LAK (the meta-GGA of Lebeda, Aschebrock and Kümmel), HSE06 and r²SCAN with spin–orbit coupling, all from that structure and any moments, with no further search. Spin–orbit coupling is left out unless it's named. The interpolated bands were cut into sheets at a row of energies, for a thermal mean at 295 K, and Chambers's formula was summed over the electrons' semiclassical orbits on them, without magnetic breakdown. Except in any section on phonons, the scattering isn't calculated. Every state is assumed to have either the same mean free path λ or the same relaxation time, whose size then cancels from the weak-field Hall coefficient.", "definitions": "The Hall tensor R is that of E = (R B) × J, and is negative for electrons. Its mean is a third of its trace. The Hall density is 1/|eR|, from that mean, and counts the carriers only for a single round pocket. ρλ is the resistivity times an equal path, and its mean is that of the mean conductivity. The Hall mobility is the size of the mean R over the mean resistivity, so in an anisotropic metal it mixes directions. It's left out where the anisotropy is extreme, or puts it above the mobility for every choice of axes. The ballistic conductance is per area of the named plane. x lies along a, y in the plane of a and b, and z at right angles to both.", "tests": "Our tests, as shares of a Hall tensor's largest component (or of 0.5e-10 m³/C, if that is more), for assumed scattering: in the main method, finer meshes and sheets moved about 4,000 metals' tensors at 0 K by a median 0.3%, about one in 100 by over 10%, and the worst by 56%. Our own sum over the triangles stands in for the orbits where the usual sheets failed, where ρλ differs over tenfold between directions, or where the tensors at 0 and 295 K lie very far apart. In PBEsol, VASP with BoltzTraP2 repeated 131 cells of up to 8 atoms within a median 2.5% for equal paths and 5% for equal times, though a tenth were over about 20% off, and the worst 73%. The finer settings moved the mean transverse magnetoresistance at 100 T nm by a median 0.3% of itself and up to 20%, where it's over 0.001%. HSE06's k-mesh is twice as coarse as the others', and neither it nor the phonons' meshes were tested.", "lab_check": "Our Hall coefficients missed their lab check, which was fixed beforehand for equal paths. In 15 nonmagnetic compounds at room temperature, two of them silicides and none an aluminide, the main method's differed from the measured ones by a median 59%, with one sign wrong, and 5 of 14 elements' signs were wrong too. For equal times the compounds' differed by 57%, with no sign wrong. With the phonons' own scattering they differed by 39%, with no sign wrong, in the 14 that gave a value. Most of the measurements are of films or were read off figures, and three doubtful ones were left out. Other studies of three of our worst misses, which we looked for only afterwards, differ from those used by up to tenfold and lie nearer to ours, so these figures may overstate our errors up to twofold.", "series": ["The Pd–Ti system: Hall coefficients", "Crystals in Pm-3m with 3 Pd and 1 X in the primitive cell: Hall coefficients", "Crystals in Pm-3m with 1 Ti and 3 X in the primitive cell: Hall coefficients"], "doubts": ["Some of these results are doubtful; see the notes after them."], "with_the_phonons'_scattering": {"method": "The linearised Boltzmann equation was solved at 295 K, at each functional's own 0 K lattice and without spin–orbit coupling, with harmonic phonons and their couplings from density-functional perturbation theory. It leaves out thermal expansion, anharmonicity, defects and all other scattering. The mean free path is ρλ over the resistivity, averaged over three axes.", "doubts": ["Some of these results are doubtful; see the notes after them."], "by_method": {"r²SCAN": {"Hall_coefficient_1e-10_m3_C": 16.0, "resistivity_uohm_cm": 12.8, "mean_free_path_nm": 24.5, "Hall_mobility_cm2_V_s": 120.0, "cell_lengths_A": [3.893, 3.893, 3.893]}, "PBEsol": {"Hall_coefficient_1e-10_m3_C": 16.3, "resistivity_uohm_cm": 11.5, "mean_free_path_nm": 28.1, "Hall_mobility_cm2_V_s": 140.0, "cell_lengths_A": [3.867, 3.867, 3.867]}, "RPBE": {"Hall_coefficient_1e-10_m3_C": 16.7, "resistivity_uohm_cm": 14.5, "mean_free_path_nm": 22.2, "Hall_mobility_cm2_V_s": 110.0, "cell_lengths_A": [3.957, 3.957, 3.957]}}, "the_resistivity's_lab_check": "This method missed its lab check. At room temperature the main method differed from the measured phonon-limited resistivities of 10 compounds by a factor of 1.6 on average (7 too low). Studies of one compound can differ by 70%. It differed from 16 less certain values, most of which include defects' resistance, by a factor of 1.9 on average (15 too low).", "notes_on_the_results": {"doubts": ["In r²SCAN the resistivity hadn't converged with the scattering's mesh."]}}, "Hall_coefficient_at_295_K_for_assumed_scattering_1e-10_m3_C": {"r²SCAN": {"equal_mean_free_paths": -10.3, "equal_relaxation_times": 15.9}, "PBEsol": {"equal_mean_free_paths": -12.0, "equal_relaxation_times": 14.6}, "LAK": {"equal_mean_free_paths": -8.85, "equal_relaxation_times": 16.4}, "HSE06": {"equal_mean_free_paths": -12.1, "equal_relaxation_times": 14.4}, "r²SCAN with spin–orbit coupling": {"equal_mean_free_paths": -10.4, "equal_relaxation_times": 15.7}}, "its_mean_for_equal_paths": {"sign": "All 5 methods with a value have it negative, though they share that assumption.", "range_across_methods_1e-10_m3_C": 3.25, "as_percent_of_their_mean_size": 30.0, "equal_times_give_the_opposite_sign_in": ["r²SCAN", "PBEsol", "LAK", "HSE06", "r²SCAN with spin–orbit coupling"]}, "by_band_in_r²SCAN_for_equal_paths": {"about": "The bands near the Fermi level, upwards in energy, but for those with next to no part. Two that a screw axis sticks together on a face of the zone count as one.", "bands": [{"percent_of_the_conductivity": 0.1, "part_of_the_mean_Hall_coefficient_1e-10_m3_C": 0.118}, {"percent_of_the_conductivity": 36.5, "part_of_the_mean_Hall_coefficient_1e-10_m3_C": 5.34}, {"percent_of_the_conductivity": 38.9, "part_of_the_mean_Hall_coefficient_1e-10_m3_C": -8.97}, {"percent_of_the_conductivity": 24.5, "part_of_the_mean_Hall_coefficient_1e-10_m3_C": -6.76}]}, "magnetoresistance": {"about": "The rise of the resistivity in a field, in % and to no finer than 0.001, for equal paths. It depends only on the field times the path. A mean is over fields and currents along x, y and z. These values have no lab check.", "transverse_mean": {"r²SCAN": {"100 T nm": 0.73, "1000 T nm": 37.0}, "PBEsol": {"100 T nm": 0.74, "1000 T nm": 37.0}, "LAK": {"100 T nm": 0.66, "1000 T nm": 36.0}, "HSE06": {"100 T nm": 0.68, "1000 T nm": 38.0}, "r²SCAN with spin–orbit coupling": {"100 T nm": 0.63, "1000 T nm": 36.0}}, "longitudinal_mean": {"r²SCAN": {"100 T nm": 0.12, "1000 T nm": 0.63}, "PBEsol": {"100 T nm": 0.11, "1000 T nm": 0.89}, "LAK": {"100 T nm": 0.11, "1000 T nm": 0.55}, "HSE06": {"100 T nm": 0.15, "1000 T nm": 0.57}, "r²SCAN with spin–orbit coupling": {"100 T nm": 0.059, "1000 T nm": 0.47}}}, "Fermi_surface": {"r²SCAN": {"rho_lambda_1e-16_ohm_m2": 31.4, "mean_speed_1e5_m_s": 4.56, "ballistic_conductance_1e15_S_m2": {"(001)": 0.236, "(110)": 0.24, "(111)": 0.239}}, "PBEsol": {"rho_lambda_1e-16_ohm_m2": 32.7, "mean_speed_1e5_m_s": 4.4, "ballistic_conductance_1e15_S_m2": {"(001)": 0.225, "(110)": 0.23, "(111)": 0.23}}, "LAK": {"rho_lambda_1e-16_ohm_m2": 29.7, "mean_speed_1e5_m_s": 4.55, "ballistic_conductance_1e15_S_m2": {"(001)": 0.25, "(110)": 0.253, "(111)": 0.252}}, "HSE06": {"rho_lambda_1e-16_ohm_m2": 31.6, "mean_speed_1e5_m_s": 5.16, "ballistic_conductance_1e15_S_m2": {"(001)": 0.234, "(110)": 0.238, "(111)": 0.237}}, "r²SCAN with spin–orbit coupling": {"rho_lambda_1e-16_ohm_m2": 31.8, "mean_speed_1e5_m_s": 4.55, "ballistic_conductance_1e15_S_m2": {"(001)": 0.232, "(110)": 0.237, "(111)": 0.236}}}, "at_0_K": {"Hall_coefficient_1e-10_m3_C": {"r²SCAN": {"equal_mean_free_paths": -10.6, "equal_relaxation_times": 15.9}}, "largest_change_of_a_component_with_finer_meshes_and_sheets_in_r²SCAN": {"equal_mean_free_paths": {"1e-10_m3_C": 0.011, "percent_of_the_largest_component": 0.1}, "equal_relaxation_times": {"1e-10_m3_C": 0.001, "percent_of_the_largest_component": 0.0}}}, "copper_calculated_likewise": {"Hall_coefficient_at_295_K_1e-10_m3_C": {"with_the_phonons'_scattering": {"r²SCAN": -0.399, "PBEsol": -0.389, "RPBE": -0.477}, "equal_mean_free_paths": {"r²SCAN": -0.357, "PBEsol": -0.358, "LAK": -0.35, "HSE06": -0.375}, "equal_relaxation_times": {"r²SCAN": -0.452, "PBEsol": -0.453, "LAK": -0.444, "HSE06": -0.472}}, "transverse_magnetoresistance_at_100_T_nm_percent": {"r²SCAN": 0.027, "PBEsol": 0.027, "LAK": 0.027, "HSE06": 0.028}}, "structure_in_r²SCAN": {"conventional_cell": {"lengths_A": [3.8932, 3.8932, 3.8932], "angles_deg": [90.0, 90.0, 90.0]}, "primitive_vectors_A": [[3.8932, 0.0, 0.0], [0.0, 3.8932, 0.0], [0.0, 0.0, 3.8932]], "fractional_sites": [["Ti", 0.0, 0.0, 0.0], ["Pd", 0.0, 0.5, 0.5], ["Pd", 0.5, 0.0, 0.5], ["Pd", 0.5, 0.5, 0.0]]}, "notes_on_the_results": {"doubts": ["The mean Hall coefficient's sign depends on the scattering: r²SCAN's for equal paths is the opposite of that for equal times and the phonons' own scattering in r²SCAN, PBEsol and RPBE, and so may be wrong."]}, "run_times": ["r²SCAN relaxation of the crystal, with a search for lower electronic states, in our DFT code (4 atoms): 60 s on 32 vCPUs (AMD EPYC).", "r²SCAN Fermi sheets at 295 K, with their orbits in a magnetic field, in our DFT code (4 atoms): 109 s on 16 vCPUs (AMD EPYC 9755).", "r²SCAN Fermi sheets at 0 K, with their orbits in a magnetic field, in our DFT code, 2 runs (4 atoms): 8 to 9 s each on 16 vCPUs (AMD EPYC, Intel Xeon).", "PBEsol Fermi sheets at 295 K, with their orbits in a magnetic field, in our DFT code (4 atoms): 22 s on 16 vCPUs (AMD EPYC).", "LAK Fermi sheets at 295 K, with their orbits in a magnetic field, in our DFT code (4 atoms): 39 s on 16 vCPUs (AMD EPYC).", "HSE06 Fermi sheets at 295 K, with their orbits in a magnetic field, in our DFT code (4 atoms): 31 s on 16 vCPUs (AMD EPYC).", "r²SCAN with spin–orbit coupling Fermi sheets at 295 K, with their orbits in a magnetic field, in our DFT code (4 atoms): 103 s on 16 vCPUs (AMD EPYC 9755).", "r²SCAN phonons and their Hall coefficient, in our DFT code (4 atoms): 1,090 s on 32 vCPUs (AMD EPYC).", "PBEsol relaxation of the crystal, with a search for lower electronic states, in our DFT code (4 atoms): 29 s on 32 vCPUs (Intel Xeon).", "PBEsol phonons and their Hall coefficient, in our DFT code (4 atoms): 378 s on 32 vCPUs (AMD EPYC).", "RPBE relaxation of the crystal, with a search for lower electronic states, in our DFT code (4 atoms): 17 s on 32 vCPUs (AMD EPYC).", "RPBE phonons and their Hall coefficient, in our DFT code (4 atoms): 803 s on 32 vCPUs (AMD EPYC 9755)."]}